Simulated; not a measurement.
{"formula": "ErAgS2", "space_group": "I4_1md", "property": "Seebeck coefficient against doping and temperature", "of": {"carriers": "holes"}, "method": {"name": "Boltzmann equation at a constant relaxation time, on HSE06's bands without spin–orbit coupling, as our own script fitted them to its levels and r²SCAN's", "program": "Our DFT code and BoltzTraP2 26.3.1", "known_error": "In our only tests with gaps over 1 eV in r²SCAN, on three oxides and TiCoSb, whose gaps reach 2.2 eV, it fell short of all 14 measured coefficients, typically by a third. Those tests were with spin–orbit coupling."}, "notes": ["BoltzTraP2 interpolated the bands from 163 k-points that symmetry leaves distinct, and misses further points near the edges by about 2 meV.", "Each mass is that of one parabolic band with as many holes and the same conductivity or Seebeck coefficient.", "While one sign of carrier conducts, the coefficient depends on how the relaxation time changes with energy, and not on its length. The second set of values has scattering in proportion to the density of states, which in doped crystals missed measurements by more, nearly always falling short, and sometimes had the wrong sign.", "The highest power factor is sought among the dopings of 10¹⁷ to 10²¹ per cm³ that give the coefficient the carriers' own sign, and leave the Fermi level within 0.5 eV of the gap.", "Doping only moves the Fermi level in the static crystal's bands, which is crude at 10²¹ per cm³. Phonon drag and polarons are left out, and whether the crystal can be so doped or so heated isn't calculated.", "The remaining notes are on the crystal's structure and ground state.", "A real form can lie above another if it is made at high pressure or temperature. DFT can also misrank two forms, as r²SCAN puts rutile above anatase, and hcp Co above bcc.", "Er is calculated as trivalent, with its 4f electrons held in the core, so their moment and levels are left out. Its PAW file is pslibrary's, regenerated with an added f projector that was set by agreement with VASP.", "r²SCAN puts Cu's and Ag's filled d levels too high, so such a compound's gap is typically 0.6 to 1.1 eV too narrow, and can close."], "caution": "Some of these results are doubtful; see the notes after them.", "structure": {"cell": {"a": 5.374, "c": 11.9}, "sites": [["Ag", "4a", 0, 0, 0], ["Er", "4a", 0, 0, 0.462], ["S", "4a", 0, 0, 0.2318], ["S", "4a", 0, 0, 0.6878]], "relaxed_in": "r²SCAN", "starting_structure": "a calculated one from the Materials Project"}, "values": {"net_doping_per_cm3": [1e+18, 1e+19, 1e+20, 1e+21], "seebeck_coefficient_microvolt_per_K": {"300 K": [572, 375, 186, 40], "600 K": [649, 451, 255, 76], "900 K": [688, 490, 293, 104]}, "seebeck_coefficient_with_scattering_by_density_of_states_microvolt_per_K": {"300 K": [523, 328, 154, 37], "600 K": [623, 426, 235, 70], "900 K": [671, 473, 278, 95]}, "seebeck_coefficient_by_axis_microvolt_per_K": {"a": {"300 K": [575, 378, 189, 40], "600 K": [651, 453, 257, 76], "900 K": [690, 492, 294, 104]}, "c": {"300 K": [514, 316, 122, -2], "600 K": [573, 374, 176, 9], "900 K": [608, 409, 211, 30]}}, "conductivity_over_relaxation_time_1e18_per_ohm_m_s": {"300 K": [0.051, 0.51, 5.0, 46], "600 K": [0.049, 0.49, 4.8, 46], "900 K": [0.047, 0.47, 4.7, 45]}, "conductivity_over_relaxation_time_by_axis_1e18_per_ohm_m_s": {"a": {"300 K": [0.072, 0.72, 7.2, 69], "600 K": [0.071, 0.71, 7.1, 68], "900 K": [0.07, 0.7, 7.0, 67]}, "c": {"300 K": [0.0077, 0.075, 0.6, 1.2], "600 K": [0.0043, 0.042, 0.36, 1.2], "900 K": [0.0029, 0.028, 0.26, 1.1]}}, "fermi_level_below_the_valence_band_top_eV": {"300 K": [-0.11, -0.05, 0.03, 0.21], "600 K": [-0.27, -0.15, -0.02, 0.2], "900 K": [-0.44, -0.27, -0.08, 0.19]}, "conductivity_mass_in_electron_masses": {"300 K": [0.55, 0.55, 0.56, 0.61], "600 K": [0.58, 0.58, 0.58, 0.62], "900 K": [0.59, 0.59, 0.6, 0.63]}, "seebeck_mass_in_electron_masses": {"300 K": [1.8, 1.8, 1.8, 1.3], "600 K": [1.7, 1.7, 1.6, 1.3], "900 K": [1.5, 1.5, 1.5, 1.3]}, "highest_power_factor_over_relaxation_time_1e10_W_per_m_K2_s": {"300 K": 18, "600 K": 39, "900 K": 58}, "doping_at_that_power_factor_per_cm3": {"300 K": 2e+20, "600 K": 3e+20, "900 K": 4e+20}, "seebeck_coefficient_at_that_power_factor_microvolt_per_K": {"300 K": 149, "600 K": 163, "900 K": 167}, "gap_of_these_bands_eV": 1.89}, "ground_state": {"method": "r²SCAN", "program": "our DFT code", "energy_above_hull_meV_per_atom": 18, "magnetic_order_without_4f_moments": "none"}, "notes_on_the_results": {"notes": ["The bands are r²SCAN's, corrected by a fit to HSE06's own levels at 59 k-points. Near the edges the fit misses a point that is left out of it by about 2 meV, on average.", "The bands have a gap of 1.89 eV, against a gap of 1.32 eV in r²SCAN. The 4f electrons of Er are held in the core. That leaves out their moments, which would scatter the carriers, and their levels, which may lie in the gap and trap them.", "Within 0.3 eV of their top, the valence bands have maxima at the zone-boundary point k = (0.5, 0.5, 0) (2 valleys, shared by 2 bands). Here k is in the reciprocal axes of the conventional cell. Valleys with a barrier of under 15 meV between them count as one.", "These bands leave out spin–orbit coupling, which our DFT code can't give with the PAW files that we made to hold 4f in the core. It would change the coefficient wherever it splits or moves a band's edge, and may well split the holes', which several bands share. In VASP's r²SCAN, the bands have a gap of 1.30 eV with it, and a gap of 1.31 eV without.", "The values without an axis are for grains of all orientations side by side. It can conduct under 5% as well along c as it does at best, so the coefficient there is of little use.", "The remaining notes are on the crystal's structure and ground state.", "The crystal lies 18 meV per atom above another structure of this formula, one built by analogy in space group Pnma."]}, "run_times": {"this_property": ["Our DFT code, r²SCAN single point with band energies, 5 runs (8 atoms, 75 k-points): from 7 s (bands at 4 k-points) to 24 s (bands at 94 k-points) on 4 vCPUs (AMD EPYC), summing to 76 s.", "Gaussian-process model of a hybrid's correction to the bands, 3 runs: 1 s each on 4 vCPUs (Intel Xeon), summing to 3 s.", "Our DFT code, HSE06 single point with band energies, 2 runs (8 atoms, 75 k-points, light settings): 3.4 min (bands at 20 k-points) and 4.7 min (bands at 27 k-points) on 16 vCPUs (AMD EPYC).", "BoltzTraP2, band interpolation and Boltzmann transport (8 atoms, 8 bands, 163 irreducible k-points): 3 s on 4 vCPUs (Intel Xeon).", "BoltzTraP2, band interpolation and search for valleys (8 atoms, 8 bands, 163 irreducible k-points): 2 s on 4 vCPUs (Intel Xeon).", "Together these used 2.2 vCPU-hours."]}}